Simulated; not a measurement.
{"formula": "FeIr2Pd", "space_group": "R3m", "property": "magnetic ground state among collinear orders", "method": {"name": "r²SCAN", "program": "dft", "known_error": "On metals of V to Ni other than oxides and halides in our tests, it told rightly whether a magnet has a net moment or is an antiferromagnet in 82 of 96, made strong magnets' net moments 14% too large on average, and gave moments to 13 of 22 that have no magnetic order. Its competing phases and elements may have used any of our builds. Put on one zero, their energies agreed within 0.13 meV per atom in nine of ten, but about one magnetic run in fifty ended in another state."}, "notes": ["The moments are spins alone, and a site's is that within a sphere whose radius is about 0.4 of its atom's shortest bond.", "A label such as Ir1 counts that element's sites, in the structure's order.", "The values with spin–orbit coupling rest on a further run, with no atom moved and the spins started along c. All the others leave it out.", "r²SCAN puts the magnetic metals Cr, Fe and Co too low in energy beside many of their compounds, so one that has been made can seem unstable, most of all where that element is among its competing phases.", "Plain r²SCAN's moments in the antiferromagnetic metals that we tested were about right where the measured ones are large, but 1 to 2 μB too high where those are about 2 μB or less. Plain r²SCAN also gives moments, small or large, to many metals that have no magnetic order."], "caution": "Some of these results are doubtful; see the notes after them.", "values": {"magnetic_order": "antiferromagnetic", "kind_of_order_is_decided_in_this_method": true, "net_moment_μB_per_formula_unit": 0.0, "site_moments_μB": {"Fe": [3.04, -3.04, 3.01, -3.01], "Ir1": [0.16, -0.16, 0.03, -0.03], "Ir2": [0.11, -0.11, 0.02, -0.02], "Pd": [0.05, -0.05, 0.0]}, "with_spin_orbit": {"sizes_of_spin_moments_μB": {"Fe": 3.01, "Ir": {"from": 0.02, "to": 0.15}}}, "without_it_on_the_same_k_points": {"sizes_of_spin_moments_μB": {"Fe": 3.02, "Ir": {"from": 0.02, "to": 0.17}}}, "list_of_orders": [{"order": "the ground state's order (spins opposed in 1/3 of the Fe–Fe pairs at 2.70 Å and 5/6 at 8.91 Å)", "energy_meV_per_magnetic_atom": -70}, {"order": "spins opposed in 1/3 of the Fe–Fe pairs at 2.70 Å and 1/3 at 8.91 Å", "energy_meV_per_magnetic_atom": -68}, {"order": "spins opposed in 1/3 of the Fe–Fe pairs at 2.70 Å and 2/3 at 8.91 Å", "energy_meV_per_magnetic_atom": -44}, {"order": "spins opposed in 1/3 of the Fe–Fe pairs at 2.70 Å and 1/6 at 8.91 Å", "energy_meV_per_magnetic_atom": -43}, {"order": "parallel spins", "energy_meV_per_magnetic_atom": 0}]}, "structure": {"cell": {"a": 2.716, "c": 26.103}, "sites": [["Fe", "3a", 0, 0, 0], ["Ir", "3a", 0, 0, 0.255], ["Ir", "3a", 0, 0, 0.4117], ["Pd", "3a", 0, 0, 0.8334]], "relaxed_in": "r²SCAN", "starting_structure": "a calculated one from the Alexandria database"}, "ground_state": {"method": "r²SCAN", "program": "dft", "energy_above_hull_meV_per_atom": 119}, "notes_on_the_results": {"notes": ["By their coarse meshes of k-points, the list's energies can be several meV off.", "Spins are opposed in 1/3 of the Fe–Fe pairs at 2.72 Å.", "This is the lowest state found from ten collinear starts. The list's distances and energies, per Fe, are from rougher runs with fewer k-points, on the structure to which parallel spins first relaxed. With the two compared states relaxed and with the full k-points, this state lies 76 meV per Fe below parallel spins. The list leaves out further states, from −11.0 up.", "Parallel spins gain 10.2 meV per Fe by a distortion that changes the crystal's symmetry, to which an opposed order led, and the comparison allows for that.", "In its magnetic order, a distortion shifts atoms by up to 0.04 Å, which is averaged out in the structure that is given."]}}